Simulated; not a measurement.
{"formula": "Na3CrNp2N6", "space_group": "C2/m", "property": "orbital make-up of the electronic states", "method": {"name": "r²SCAN, with Löwdin's projections of the states", "program": "our DFT code", "known_error": "In our tests on 61 crystals, our DFT code and VASP agreed within 0.05 eV on a centre and 1 point on a share nine times in ten, but another choice of orbitals often changes a share by 10 to 60% of itself, and typically moves a centre by 0.1 eV, or by 0.3 for an early metal's d and 0.7 for a metal's p."}, "notes": ["Our DFT code projects the states on free atoms' orbitals, made orthogonal by Löwdin's method, and our own script averages over energy, so counts and shares are approximate.", "A shell's centre is the mean energy of the middle 80% of its filled states, over all its element's atoms, and its marks are the means around their 10% and 90% points. Its count includes its share of the bonds, so a formally empty shell has one too.", "What a shell has below the lowest energy that is counted, as in the 2s bands of N, O and F, is left out, so its count can be short.", "Energies are from the valence-band top, and states are counted down to −12 eV. A shell may have gaps between its marks, so its centre is a mean and needn't be a level. Weight in a distant band can pull a mark far out, and the centre too.", "In reality the 5f states of Np are much changed by spin–orbit coupling and by correlation, which are left out, so their figures are only a rough guide.", "The shares of the highest filled and the lowest empty state are means over any states that are degenerate with them. Those within 0.3 eV can differ, since a flatter band nearby can outweigh that state.", "The rest of the states lies in shells that aren't named, such as most elements' outer s, or in no orbital, as between the atoms. Most metals' empty p shells aren't projected on, so their neighbours' counts and shares take in part of that weight.", "The d shell of Np is wide enough to take in part of the neighbours' states, so its weight in the filled states can be too high.", "The remaining notes are on the crystal's structure and ground state.", "A partly filled 5f shell has several states in r²SCAN, and a calculation can end in one that is up to 0.1 eV per atom above the lowest, with another gap and another ranking of the magnetic orders.", "The ground state's moments on neptunium are the spins alone, without the orbital moments that spin–orbit coupling brings. The real moments on neptunium, and their order, may be quite different, or they may vanish.", "r²SCAN puts the filled 5f levels of neptunium too high and the empty ones too low, so the real gap may be much wider than r²SCAN's.", "r²SCAN can choose the wrong magnetic order, or give one to a crystal that really has none."], "caution": "The crystal's structure or ground state is in some doubt; see the notes after the results.", "structure": {"cell": {"a": 5.678, "b": 9.885, "c": 5.894, "beta": 108.32}, "sites": [["Na", "2a", 0, 0, 0], ["Na", "4g", 0, 0.3418, 0], ["Cr", "2d", 0, 0.5, 0.5], ["Np", "4h", 0, 0.1665, 0.5], ["N", "4i", 0.2298, 0, 0.6876], ["N", "8j", 0.2293, 0.3341, 0.6875]], "relaxed_in": "r²SCAN", "starting_structure": "a calculated one from the Alexandria database"}, "values": {"filled_shells": {"Cr 3d": {"electrons_per_atom": 4.4, "centre_eV": -2.03, "lower_mark_eV": -3.9, "upper_mark_eV": -0.4}, "Np 6d": {"electrons_per_atom": 1.8, "centre_eV": -3.55, "lower_mark_eV": -5.1, "upper_mark_eV": -1.7}, "Np 5f": {"electrons_per_atom": 3.8, "centre_eV": -1.48, "lower_mark_eV": -3.3, "upper_mark_eV": -0.3}, "N 2p": {"electrons_per_atom": 3.9, "centre_eV": -2.62, "lower_mark_eV": -4.2, "upper_mark_eV": -1.0}}, "shares_within_0.3_eV_of_the_valence_band_top_percent": {"Np 5f": 49, "N 2p": 26, "Cr 3d": 20, "Np 6d": 2, "the rest": 3}, "shares_within_0.3_eV_of_the_conduction_band_bottom_percent": {"Np 5f": 74, "N 2p": 9, "Np 6d": 7, "Cr 3d": 4, "the rest": 5}, "shares_of_the_highest_filled_state_percent": {"N 2p": 53, "Cr 3d": 26, "Np 5f": 17, "the rest": 4}, "shares_of_the_lowest_empty_state_percent": {"Np 5f": 54, "Cr 3d": 15, "Np 6d": 13, "N 2p": 12, "the rest": 6}, "other_spins_edge_below_the_valence_band_top_eV": 0.55, "other_spins_edge_above_the_conduction_band_bottom_eV": 0.57, "top_and_bottom_have_opposite_spins": false}, "ground_state": {"method": "r²SCAN", "program": "our DFT code", "energy_above_hull_meV_per_atom": 40, "magnetic_order": "ferromagnetic", "kind_of_order_is_decided_in_this_method": false}, "notes_on_the_results": {"notes": ["The remaining notes are on the crystal's structure and ground state.", "The magnetic order is undecided, since the lowest states are too close to rank with confidence.", "The gap depends on the order: in r²SCAN and on the same k-points, another state, with opposed spins and no net moment, has a gap that is 0.09 eV wider."]}, "run_times": {"this_property": ["Our DFT code, r²SCAN single point with density of states (12 atoms, 6×6×6 k-mesh, 1,440-point k-mesh for the density of states, spin-polarised): 1.7 min on 16 vCPUs (Intel Xeon)."]}}